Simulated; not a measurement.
{"material": "amorphous La₂O₃", "defect": "Ag in place of La", "method": "These results are calculated by density functional theory, in the hybrid HSE06 unless a key names another functional. The film is modelled by 6 periodic cells, with no surface, which were chosen from 9 for a low energy and a wide gap. First the learned potential PET-MAD-S 1.6 quenched them from the melt at about 400 K/ps, with springs to keep hot anions from pairing. r²SCAN then aged each by keeping whichever of over 100 local disturbances lowered it, and r²SCAN+rVV10 relaxed it to zero stress. Plain r²SCAN then relaxed its atoms once more. Each site is a random La atom of a cell. The film only relaxes about the defect, and isn't melted or annealed with it, so an impurity that was there during growth may be bonded otherwise. Our plane-wave PAW DFT code relaxed each charge at fixed volume and spin, first in r²SCAN (500 eV) from distorted starts and from the neighbouring charges' structures, and then in HSE06 (450 eV) from the best of those, at Γ. Spin–orbit coupling and zero-point motion are left out. Charged cells have Kumagai and Oba's correction, and vertical levels that of Gake et al., both in our own code, with the film's dielectric constants from perturbation theory in r²SCAN, at Γ in one to three of its cells.", "known_error": "In our tests, mostly on vacancies, H and main-group guests in oxides and nitrides, a site's thermodynamic level in HSE06 moved by 0.05 eV in VASP at the same structures (root mean square), by 0.2 in a cell four times as large, and by 0.2 with 60% more starts, which moved a mean of six sites by 0.1. Most hardly moved, and a few by 1 eV or more. Those starts moved HSE06's vertical levels by 0.4 eV, and formation energies in both HSE06 and r²SCAN by 0.2, apart from two sites in Si₃N₄. Where we compared them, HSE06's gaps of such cells lay from about 1.5 eV under measured ones (SiO₂ and AlN) to about 1 over (Nb₂O₅), so whether a level near an edge is in a real film's gap isn't settled.", "check_against_measurements": "In HSE06, eleven vertical levels in amorphous oxides were 0.9 eV from measured absorption, photoemission and detrapping energies (root mean square), which misses our bar of 0.6, though an absorption also has the attraction that these leave out. The error in a change was 1.2 eV, against 2.1 for predicting none. HSE06's thermodynamic levels in two silicate glasses failed against redox potentials in melts: under 80% of pairs were in order, and changes were worse than predicting none. A melt compensates each charge and these cells don't, and the errors follow the defect's charge, by about 1 eV for each unit.", "definitions": "A level is the Fermi level at which two relaxed charges are equal in energy, whatever barrier lies between them. A vertical level keeps the atoms of its first charge, and has no attraction between electron and hole. Each method's edges are its own highest filled and lowest empty levels of the same cell with nothing added. They can be tail states, and they and the film's own traps can lie on the miscoordinated atoms that a fast quench leaves. U is the level at which a charge gains an electron less that at which it loses one. It is given only at sites where every carrier is on or beside the defect, and the spin on the Ag changes in both steps with no bond between anions made or broken, so its mean needn't be the difference of the mean levels. A carrier counts as spread if under about half of it lies in a sphere of 15 atoms' volume. So small a cell can't hold a shallow, hydrogen-like state. A state with no unpaired electron is spin-restricted. Each method has its own state of each charge, which is the lowest that it found, except that one with a spread carrier has to be 0.7 eV lower to count, and one with a carrier trapped elsewhere 0.5 eV. Charges that weren't tried can be lower, as the film itself can trap further carriers. A bond is any contact within 0.45 Å of the covalent radii's sum that no third atom bridges at over 80°. Formation energies have the Fermi level at the method's own valence edge, and exchange atoms with fcc Ag and double hcp La. They leave out what the glass itself gained, where undoing the defect shows a gain. If the Ag held all the change, its formal valence would be the charge plus 3. An atom's spin or share is that in its Voronoi cell.", "charges_tried": ["+1", "0", "−1", "−2"], "site": "6 of 6", "place_angstrom": [10.27, 8.8, 2.62], "bonds_of_the_La_that_was_there_in_r2scan": "O at 2.27, O at 2.38, O at 2.44, O at 2.47, O at 2.51, O at 2.91 Å", "the_host_cells_atoms_by_number_of_bonds_in_r2scan": {"La": {"5": 3, "6": 23, "7": 14, "8": 2}, "O": {"3": 3, "4": 44, "5": 16}}, "structure_before_relaxing_made_from_the_r2scan_host": {"lattice_angstrom": [[11.763, 0.133, 0.508], [0.148, 12.619, -0.641], [0.507, -0.644, 12.442]], "positions_angstrom": {"La1": [4.9, 6.65, 0.11], "La2": [3.25, 6.05, 3.95], "La3": [11.26, 0.66, 9.32], "La4": [2.39, 3.33, 6.77], "La5": [8.41, 4.09, 10.87], "La6": [2.24, -0.14, 11.68], "La7": [8.56, 5.63, 2.0], "La8": [11.44, 1.19, 5.77], "La9": [11.15, 10.33, 11.17], "La10": [7.39, 9.09, 0.15], "La11": [10.57, 4.49, 8.13], "La12": [5.77, 4.69, 7.75], "La13": [5.37, 11.52, 13.13], "La14": [9.02, 0.75, 11.76], "La15": [5.88, 3.0, 1.33], "La16": [10.83, 2.67, 1.48], "La17": [8.22, 11.24, 5.18], "La18": [4.63, 0.29, 8.05], "La19": [3.09, 0.0, 4.68], "La20": [10.42, 10.08, 7.62], "La21": [5.29, 2.91, 4.64], "La22": [7.67, 7.21, 9.2], "La23": [2.41, 2.78, 2.23], "La24": [2.46, 9.59, 0.31], "La25": [1.73, 9.49, 4.25], "La26": [8.2, 12.56, 1.99], "La27": [4.46, 2.84, 10.71], "La28": [0.79, 7.15, 7.1], "La29": [11.17, 6.83, 11.3], "La30": [8.42, 7.64, 5.76], "La31": [1.03, 3.37, 10.28], "La32": [7.15, 10.84, 9.11], "La33": [8.69, 2.94, 4.54], "La34": [11.38, 5.59, 4.7], "La35": [5.13, 8.79, 6.54], "La36": [3.19, 6.36, 9.71], "La37": [1.31, 6.09, 0.81], "La38": [11.7, 11.97, 2.15], "La39": [7.97, 1.79, 7.76], "La40": [2.54, 10.24, 7.99], "La41": [5.28, 9.07, 2.79], "O42": [1.47, 4.91, 2.9], "O43": [10.33, 1.34, 3.71], "O44": [7.55, 0.8, 4.77], "O45": [3.27, 7.17, 1.8], "O46": [4.41, 1.22, 3.04], "O47": [1.11, 7.24, 4.57], "O48": [9.79, 9.48, 5.41], "O49": [9.73, 9.42, 0.28], "O50": [0.74, 4.85, 6.16], "O51": [6.69, 0.79, 0.65], "O52": [1.86, 7.25, 11.5], "O53": [3.02, 7.94, 7.86], "O54": [6.02, 2.31, 9.01], "O55": [9.95, 2.95, 6.5], "O56": [3.56, 10.74, 2.41], "O57": [0.97, 1.09, 1.41], "O58": [6.95, 3.37, 6.25], "O59": [11.13, 8.57, 9.47], "O60": [6.77, 7.31, 1.73], "O61": [8.06, 9.31, 7.71], "O62": [3.36, 11.28, 6.01], "O63": [6.32, 3.8, 12.03], "O64": [1.75, 2.03, 4.67], "O65": [10.68, 6.77, 1.2], "O66": [4.11, 1.57, 6.24], "O67": [8.5, 3.43, 0.53], "O68": [10.13, 4.22, 3.13], "O69": [8.18, 4.81, 8.68], "O70": [12.67, 11.51, 9.62], "O71": [6.72, 9.39, 4.86], "O72": [3.74, 2.07, 0.28], "O73": [3.93, 10.87, 11.56], "O74": [0.88, 9.51, 6.49], "O75": [3.46, 4.86, 11.63], "O76": [0.66, 9.4, 2.09], "O77": [10.22, 12.44, 6.68], "O78": [3.91, 8.33, 4.59], "O79": [7.13, 3.88, 3.13], "O80": [4.99, 10.53, 8.24], "O81": [4.28, 4.15, 2.76], "O82": [9.38, 6.87, 3.82], "O83": [7.45, 9.13, 10.51], "O84": [1.0, 11.84, 3.81], "O85": [10.2, 6.61, 6.96], "O86": [9.74, 0.25, 0.97], "O87": [6.65, 10.83, 1.75], "O88": [8.63, 6.46, 11.32], "O89": [9.62, 11.54, 9.63], "O90": [4.85, 8.98, 0.29], "O91": [0.86, 3.81, 0.19], "O92": [3.5, 4.12, 8.79], "O93": [6.42, 6.92, 7.04], "O94": [0.72, 11.12, -0.45], "O95": [9.54, 11.03, 2.99], "O96": [9.22, 2.01, 9.71], "O97": [11.63, 1.48, 11.48], "O98": [3.16, 1.04, 9.76], "O99": [0.98, 5.73, 9.03], "O100": [10.74, 4.51, 10.67], "O101": [6.94, -0.33, 7.74], "O102": [5.66, 6.17, 9.94], "O103": [4.16, 4.63, 5.79], "O104": [12.28, 2.61, 8.56], "Ag105": [10.27, 8.8, 2.62]}}, "gap_in_hse06_ev": 4.62, "gap_in_r2scan_ev": 3.64, "levels": [{"charges": "+1/0", "above_valence_edge_in_hse06_ev": 0.97, "below_conduction_edge_in_hse06_ev": 3.65, "above_valence_edge_in_r2scan_ev": -0.09}, {"charges": "0/−1", "above_valence_edge_in_hse06_ev": 1.29, "below_conduction_edge_in_hse06_ev": 3.33, "above_valence_edge_in_r2scan_ev": 0.86}, {"charges": "−1/−2", "above_valence_edge_in_hse06_ev": 1.37, "below_conduction_edge_in_hse06_ev": 3.25, "above_valence_edge_in_r2scan_ev": 0.87}], "vertical_levels": [{"from_charge": "+1", "to_charge": "0", "above_valence_edge_in_hse06_ev": 2.58, "below_conduction_edge_in_hse06_ev": 2.05}, {"from_charge": "0", "to_charge": "−1", "above_valence_edge_in_hse06_ev": 2.99, "below_conduction_edge_in_hse06_ev": 1.63}, {"from_charge": "−1", "to_charge": "0", "above_valence_edge_in_hse06_ev": -0.05, "below_conduction_edge_in_hse06_ev": 4.68, "notes_on_hse06": ["Here it lies within the valence band."]}, {"from_charge": "−1", "to_charge": "−2", "above_valence_edge_in_hse06_ev": 2.59, "below_conduction_edge_in_hse06_ev": 2.04}, {"from_charge": "−2", "to_charge": "−1", "above_valence_edge_in_hse06_ev": 0.21, "below_conduction_edge_in_hse06_ev": 4.41}], "u_by_charge_in_hse06_ev": {"−1": 0.08}, "states_in_hse06": [{"charge": "+1", "unpaired_electrons": 1, "carriers": "on or beside the defect", "lowest_of_the_charges_tried_at_fermi_levels": "below 0.97 eV", "formation_energy_in_r2scan_ev": 9.11, "correction_included_in_hse06_ev": -0.01, "bonds_of_the_added_Ag": "O at 2.15, O at 2.17, O at 2.22, O at 2.25 Å", "new_bonds_between_anions": ["O48–O95 at 1.44 Å"], "atoms_with_most_spin": [{"atom": "Ag105", "spin": 0.39}, {"atom": "O65", "spin": 0.16, "from_the_added_atom_angstrom": 2.2, "bonds": "Ag at 2.22, La at 2.30, La at 2.46, La at 2.52 Å"}, {"atom": "O48", "spin": 0.15, "from_the_added_atom_angstrom": 2.2, "bonds": "O at 1.44, Ag at 2.25, La at 2.62, La at 3.01 Å"}, {"atom": "O82", "spin": 0.13, "from_the_added_atom_angstrom": 2.2, "bonds": "Ag at 2.17, La at 2.31, La at 2.35, La at 2.55 Å"}], "other_minima": [{"uncorrected_energy_over_this_in_hse06_ev": 0.21, "unpaired_electrons": 1, "carriers": "some trapped elsewhere in the film"}, {"uncorrected_energy_over_this_in_hse06_ev": 0.25, "unpaired_electrons": 1}, {"uncorrected_energy_over_this_in_hse06_ev": 0.74, "unpaired_electrons": 1, "carriers": "some trapped elsewhere in the film"}, {"uncorrected_energy_over_this_in_hse06_ev": 0.88, "unpaired_electrons": 3, "carriers": "some trapped elsewhere in the film"}, {"uncorrected_energy_over_this_in_hse06_ev": 0.98, "unpaired_electrons": 3, "carriers": "some trapped elsewhere in the film"}, {"uncorrected_energy_over_this_in_hse06_ev": 1.54, "unpaired_electrons": 3, "carriers": "some trapped elsewhere in the film"}], "unpaired_electrons_tried_in_either_method": [1, 3], "starts": {"HSE06": 7, "r²SCAN": 21}, "largest_force_ev_per_angstrom": 0.01, "relaxed_positions_of_atoms_that_moved_over_0.15_angstrom": {"La1": [5.03, 6.71, 0.04], "La3": [11.1, 0.81, 9.34], "La6": [2.4, -0.03, 11.82], "La7": [8.82, 5.94, 1.76], "La8": [11.2, 0.94, 5.67], "La10": [7.54, 9.18, 0.18], "La13": [5.45, 11.4, 13.31], "La17": [8.08, 11.3, 5.48], "La19": [2.94, -0.08, 4.73], "La20": [10.62, 10.18, 7.8], "La21": [5.26, 2.69, 4.71], "La25": [1.76, 9.4, 4.09], "La26": [8.13, 12.82, 2.24], "La29": [11.28, 6.96, 11.23], "La33": [8.71, 3.13, 4.6], "La38": [11.66, 11.83, 2.06], "O43": [10.13, 1.4, 3.67], "O44": [7.7, 0.78, 5.3], "O45": [3.42, 7.06, 1.76], "O46": [4.22, 1.1, 3.11], "O48": [9.95, 9.93, 4.28], "O49": [9.8, 9.47, 0.01], "O54": [5.91, 2.52, 8.83], "O55": [9.91, 2.82, 6.6], "O58": [6.95, 3.55, 6.13], "O61": [8.33, 9.55, 7.43], "O64": [1.56, 1.9, 4.78], "O65": [10.85, 6.87, 1.2], "O68": [10.02, 4.37, 3.1], "O70": [12.37, 11.42, 9.18], "O73": [4.02, 10.93, 11.67], "O74": [0.88, 9.42, 6.35], "O76": [0.76, 9.41, 1.9], "O79": [7.09, 2.46, 3.14], "O81": [4.42, 4.02, 2.88], "O82": [9.44, 7.03, 3.75], "O84": [0.94, 11.72, 3.71], "O85": [10.2, 6.71, 6.79], "O86": [9.64, 0.17, 1.13], "O87": [6.79, 10.88, 1.92], "O89": [9.5, 11.56, 9.74], "O93": [6.57, 6.99, 6.96], "O94": [0.82, 11.2, -0.55], "O95": [9.75, 11.23, 3.67], "O96": [9.05, 1.96, 9.81], "O101": [6.87, -0.25, 7.97], "O104": [12.25, 2.71, 8.68], "Ag105": [10.67, 8.48, 2.72]}}, {"charge": "0", "unpaired_electrons": 0, "carriers": "on or beside the defect", "lowest_of_the_charges_tried_at_fermi_levels": "above 0.97 eV and below 1.29 eV", "formation_energy_in_r2scan_ev": 9.03, "bonds_of_the_added_Ag": "O at 1.98, O at 1.99, O at 2.02, O at 2.03 Å", "other_minima": [{"uncorrected_energy_over_this_in_hse06_ev": 0.3, "unpaired_electrons": 0}, {"uncorrected_energy_over_this_in_hse06_ev": 1.01, "unpaired_electrons": 2}], "unpaired_electrons_tried_in_either_method": [0, 2], "starts": {"HSE06": 3, "r²SCAN": 35}, "largest_force_ev_per_angstrom": 0.024, "relaxed_positions_of_atoms_that_moved_over_0.15_angstrom": {"La1": [5.09, 6.73, 0.1], "La7": [8.99, 6.37, 1.66], "La8": [11.03, 0.93, 5.54], "La9": [11.14, 10.34, 10.98], "La10": [7.44, 9.35, 0.35], "La13": [5.35, 11.57, 13.34], "La16": [10.82, 2.96, 1.52], "La17": [8.07, 11.24, 5.31], "La19": [2.81, -0.01, 4.82], "La21": [5.15, 2.78, 4.67], "La22": [7.71, 7.19, 9.35], "La23": [2.45, 2.75, 2.09], "La25": [1.72, 9.43, 4.02], "La26": [8.19, 12.84, 2.14], "La29": [11.31, 6.8, 11.12], "La31": [0.86, 3.48, 10.39], "La33": [8.65, 3.2, 4.53], "La34": [11.47, 5.72, 4.65], "La37": [1.48, 6.09, 0.74], "La38": [11.64, 11.78, 1.97], "O43": [10.09, 1.59, 3.4], "O44": [8.07, 0.77, 5.3], "O45": [3.42, 7.2, 1.78], "O46": [4.04, 1.17, 3.17], "O49": [9.56, 8.77, 1.33], "O54": [5.93, 2.4, 8.88], "O58": [6.9, 3.48, 6.12], "O64": [1.35, 1.82, 5.11], "O65": [11.01, 5.96, 0.47], "O68": [9.92, 4.59, 3.09], "O73": [3.89, 10.98, 11.77], "O75": [3.6, 4.96, 11.64], "O76": [0.9, 9.51, 1.9], "O79": [7.0, 2.41, 3.21], "O81": [4.44, 4.1, 2.79], "O82": [9.71, 7.27, 3.71], "O83": [7.95, 9.22, 10.61], "O84": [0.83, 11.71, 3.72], "O85": [10.2, 6.59, 6.77], "O86": [9.56, -0.2, 0.92], "O87": [6.67, 11.01, 2.03], "O88": [8.65, 6.46, 11.53], "O90": [5.07, 9.14, 0.34], "O91": [1.16, 3.66, 0.17], "O94": [0.69, 11.07, -0.63], "O95": [9.58, 11.18, 3.16], "O97": [11.51, 1.54, 11.59], "O100": [10.64, 4.64, 10.35], "O102": [5.68, 6.44, 10.01], "O104": [12.25, 2.75, 8.77], "Ag105": [9.77, 9.21, 3.3]}}, {"charge": "−1", "unpaired_electrons": 1, "carriers": "on or beside the defect", "lowest_of_the_charges_tried_at_fermi_levels": "above 1.29 eV and below 1.37 eV", "formation_energy_in_r2scan_ev": 9.88, "correction_included_in_hse06_ev": 0.09, "bonds_of_the_added_Ag": "O at 2.10, O at 2.14, O at 2.16, O at 2.42 Å", "atoms_with_most_spin": [{"atom": "Ag105", "spin": 0.41}, {"atom": "O48", "spin": 0.21, "from_the_added_atom_angstrom": 2.2, "bonds": "Ag at 2.16, La at 2.31, La at 2.36, La at 2.37 Å"}, {"atom": "O95", "spin": 0.19, "from_the_added_atom_angstrom": 2.1, "bonds": "Ag at 2.10, La at 2.39, La at 2.41, La at 2.61, La at 3.11 Å"}], "other_minima": [{"uncorrected_energy_over_this_in_hse06_ev": 0.27, "unpaired_electrons": 1}], "unpaired_electrons_tried_in_either_method": [1], "starts": {"HSE06": 3, "r²SCAN": 17}, "largest_force_ev_per_angstrom": 0.018, "relaxed_positions_of_atoms_that_moved_over_0.15_angstrom": {"La1": [5.05, 6.72, 0.06], "La3": [11.22, 0.81, 9.33], "La4": [2.26, 3.27, 6.82], "La7": [8.97, 6.07, 1.71], "La8": [11.01, 0.83, 5.61], "La10": [7.51, 9.21, 0.23], "La13": [5.42, 11.53, 13.33], "La17": [8.09, 11.21, 5.32], "La19": [2.82, 0.01, 4.79], "La21": [5.18, 2.76, 4.65], "La23": [2.48, 2.8, 2.04], "La25": [1.76, 9.42, 4.09], "La26": [8.25, 12.8, 2.16], "La29": [11.23, 6.93, 11.15], "La31": [0.78, 3.56, 10.43], "La33": [8.69, 3.14, 4.58], "La34": [11.47, 5.71, 4.63], "La37": [1.45, 6.13, 0.76], "La38": [11.7, 11.82, 2.02], "O43": [10.16, 1.55, 3.5], "O44": [8.07, 0.77, 5.31], "O46": [4.08, 1.17, 3.13], "O47": [1.27, 7.19, 4.57], "O49": [9.78, 9.36, -0.01], "O54": [5.94, 2.41, 8.88], "O55": [9.89, 2.8, 6.58], "O58": [6.91, 3.45, 6.11], "O59": [11.24, 8.64, 9.37], "O64": [1.32, 1.74, 5.22], "O65": [10.93, 6.14, 0.57], "O68": [9.97, 4.46, 3.09], "O73": [4.0, 10.95, 11.73], "O77": [10.24, 12.35, 6.85], "O79": [7.05, 2.38, 3.19], "O81": [4.49, 4.1, 2.77], "O82": [9.76, 7.19, 3.63], "O84": [0.88, 11.68, 3.72], "O85": [10.18, 6.56, 6.73], "O87": [6.73, 10.96, 1.97], "O88": [8.48, 6.44, 11.45], "O91": [1.05, 3.7, 0.24], "O95": [9.71, 11.28, 3.27], "O97": [11.48, 1.6, 11.56], "O98": [3.28, 0.94, 9.82], "O100": [10.58, 4.67, 10.38], "O104": [12.26, 2.78, 8.83], "Ag105": [10.27, 9.26, 3.41]}}, {"charge": "−2", "unpaired_electrons": 0, "carriers": "on or beside the defect", "lowest_of_the_charges_tried_at_fermi_levels": "above 1.37 eV", "formation_energy_in_r2scan_ev": 10.75, "correction_included_in_hse06_ev": 0.33, "bonds_of_the_added_Ag": "O at 2.27, O at 2.35, O at 2.40 Å", "unpaired_electrons_tried_in_either_method": [0, 2], "starts": {"HSE06": 2, "r²SCAN": 19}, "largest_force_ev_per_angstrom": 0.013, "relaxed_positions_of_atoms_that_moved_over_0.15_angstrom": {"La7": [8.93, 5.98, 1.73], "La8": [11.09, 0.93, 5.61], "La10": [7.54, 9.2, 0.28], "La13": [5.42, 11.49, 13.31], "La19": [2.86, -0.02, 4.76], "La21": [5.2, 2.76, 4.66], "La26": [8.22, 12.82, 2.15], "La29": [11.2, 6.92, 11.17], "La31": [0.81, 3.53, 10.44], "La33": [8.7, 3.15, 4.57], "La38": [11.61, 11.75, 2.07], "O43": [10.16, 1.52, 3.54], "O44": [8.03, 0.82, 5.29], "O46": [4.13, 1.15, 3.11], "O48": [9.74, 9.52, 5.62], "O49": [9.8, 9.39, -0.01], "O58": [6.92, 3.46, 6.12], "O59": [11.24, 8.63, 9.39], "O64": [1.42, 1.82, 5.06], "O65": [10.91, 6.22, 0.65], "O67": [8.4, 3.56, 0.52], "O68": [10.05, 4.37, 3.06], "O73": [3.97, 10.93, 11.7], "O76": [0.8, 9.4, 1.98], "O77": [10.28, 12.4, 6.82], "O79": [7.05, 2.46, 3.17], "O81": [4.44, 4.08, 2.79], "O82": [9.52, 6.97, 3.74], "O84": [0.87, 11.7, 3.74], "O85": [10.23, 6.55, 6.78], "O87": [6.7, 10.95, 1.95], "O88": [8.54, 6.45, 11.44], "O91": [1.01, 3.69, 0.26], "O95": [9.58, 11.26, 3.16], "O97": [11.49, 1.59, 11.55], "O98": [3.29, 0.92, 9.82], "O100": [10.6, 4.62, 10.43], "O104": [12.29, 2.76, 8.8], "Ag105": [10.38, 9.0, 3.17]}}]}